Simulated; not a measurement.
{"formula": "ZrPtAgIn", "space_group": "F-43m", "property": "optical response and colour of a metal", "method": {"name": "r²SCAN", "program": "dft", "known_error": "In our tests on 21 metals, its reflectance near 633 nm missed the measured one by 4 percentage points in the median, but by 19 to 28 in copper, TiN and AuAl₂, and in an earlier test by 38 in VN."}, "notes": ["The spectrum is that of independent particles, without local fields or spin–orbit coupling. The free electrons' damping isn't calculated, but taken as 0.1 eV. The transitions between bands are smeared by 0.1 eV, and their lifetimes, which would smooth peaks and dips, are left out.", "A reflectance is a flat surface's at normal incidence, and the colour is that of its mirror reflection in daylight. They and ε are means over polarisations. The film is free-standing and has that mean ε, and the sunlight is AM1.5G. The sphere is far smaller than the wavelength, and a value for a range is a mean over photon energy. The dip is the lowest clear local minimum from 390 to 750 nm, and its place is only rough.", "r²SCAN puts the filled d bands of Ag too high, so any transitions from them begin too low, in a true metal by some tenths of an eV.", "The lowest plasmon is taken as the first energy at which ε₁ rises through zero with an ε₂ under 2, or under 5 if that zero is sharp. The strongest peak of energy loss can lie far higher. Over 8 eV ε₁ often grazes zero, so the plasmon can be many eV wide, and another zero could have counted. Its energy hasn't been tested against measurement."], "values": {"unscreened_plasma_energy_of_free_electrons_eV": 3.11, "lowest_plasmon_eV": 12.7, "interband_onset_eV": 0.77, "reflectance_percent": {"450 nm": 46, "550 nm": 44, "633 nm": 47, "650 nm": 48}, "permittivity_at_633_nm": {"ε1": 3.7, "ε2": 16}, "dip_in_reflectance": {"wavelength_nm": 560, "reflectance_percent": 43}, "interband_ε2": {"0.5 eV": 0.08, "0.75 eV": 0.66, "1 eV": 19, "1.25 eV": 43, "1.5 eV": 33, "2 eV": 16, "3 eV": 16, "5 eV": 13}, "colour_CIELAB": {"L*": 73, "a*": 0, "b*": -2, "C*": 2}, "sunlight_absorbed_by_an_opaque_piece_percent": 48, "daylight_through_a_10_nm_film_percent": 28, "absorption_of_a_small_sphere_in_water_um2_per_um3": {"400 to 700 nm": 12, "700 to 1350 nm": 3.6}, "mean_interband_ε2_from_800_to_2500_nm": 21}, "structure": {"cell": {"a": 6.664}, "sites": [["Zr", "4a", 0, 0, 0], ["Pt", "4c", 0.25, 0.25, 0.25], ["Ag", "4d", 0.75, 0.75, 0.75], ["In", "4b", 0.5, 0.5, 0.5]], "relaxed_in": "r²SCAN", "starting_structure": "a calculated one from the Alexandria database"}, "ground_state": {"method": "r²SCAN", "program": "dft", "energy_above_hull_meV_per_atom": 90, "magnetic_order": "none"}, "notes_on_the_results": {"notes": ["The mean ε₁ first rises through zero at 0.54 eV, but with an ε₂ of 6.1 that is too damped to count as a plasmon. The lowest zero that is sharp, or has little loss, is the plasmon at 12.70 eV.", "Up to 8 eV, the mean ε₂ of the transitions between bands has local peaks of 42 at 1.3 eV, 20 at 2.5 eV and 14 at 4.9 eV. It first reaches 1 at 0.77 eV. A clear window, in which it stays under 1 just above the plasmon, is looked for only where the plasmon lies under 5 eV.", "Between 0.5 and 5 eV, a small sphere of it in water absorbs with its most prominent peak at 3.96 eV, where its cross-section for each volume is 40 μm² per μm³ and ε is −0.61 + 9.6i. The sphere's plasmon needs ε₁ near −3.5 and a small ε₂."]}, "run_times": {"this_property": ["r²SCAN single point with independent-particle optics (4 atoms, 9×9×9 k-mesh, 65 bands, k·p interpolation between the k-points): 17 s on 4 vCPUs (Intel Xeon)."]}}